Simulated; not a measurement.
{"formula": "KCeCl5", "space_group": "C2/c", "property": "band gap under pressure", "method": {"name": "r²SCAN+rVV10, from cells of slightly less and more volume with the shape and atoms relaxed, at 0 K", "program": "dft", "known_error": "In our tests of r²SCAN on nine mostly stiff crystals without moments, the gap's dE/d ln V was on average 1.0 eV from the measured one and its dE/dP 7 meV per GPa, though a soft crystal's error per GPa can be many times that."}, "notes": ["The remaining notes are on the crystal's structure and ground state.", "The gap of a halide in r²SCAN+rVV10 is typically 25 to 35% too narrow, by our tests."], "caution": "Some of these results are doubtful; see the notes after them.", "values": {"gap_slope_with_pressure_meV_per_GPa": -83.9, "gap_slope_with_log_volume_eV": 0.5, "least_direct_gap_slope_with_log_volume_eV": 0.47, "hydrostatic_bulk_modulus_GPa": 5.9}, "structure": {"cell": {"a": 11.513, "b": 7.424, "c": 10.921, "beta": 114.11}, "sites": [["K", "4e", 0, 0.4932, 0.25], ["Ce", "4a", 0, 0, 0], ["Cl", "4e", 0, 0.0509, 0.25], ["Cl", "8f", 0.1093, 0.3114, 1.0283], ["Cl", "8f", 0.2127, 0.16, 0.6247]], "relaxed_in": "r²SCAN+rVV10", "starting_structure": "a calculated one from the Alexandria database"}, "ground_state": {"method": "r²SCAN+rVV10", "program": "dft", "energy_above_hull_meV_per_atom": 53, "band_gap_eV": 1.65, "magnetic_order": "none"}, "notes_on_the_results": {"notes": ["With 2% less and more volume (steps of 0.02 in ln V), and the shape and atoms relaxed, the pressure changes by +0.14 and −0.10 GPa, which is a bulk modulus of 5.9 GPa. Each 1% of volume changes a by 0.28%, b by 0.86% and c by −0.15%, and the angles too.", "The r²SCAN+rVV10 gap changes by −8 meV when squeezed and by +12 meV when stretched, so dE/d ln V is 0.50 eV and dE/dP is −83.9 meV per GPa.", "The least direct gap changes by −7 meV when squeezed and by +12 meV when stretched, so its dE/d ln V is 0.47 eV and its dE/dP is −79.3 meV per GPa. The two sides differ, so that slope is rough.", "A slope of under 1 eV in the volume is within the method's error, so even its sign is unsure.", "The remaining notes are on the crystal's structure and ground state.", "The crystal's relaxation moved far from the starting structure."]}, "run_times": {"this_property": ["r²SCAN+rVV10 relaxation in a fixed cell, 7 runs (14 atoms, 96 k-points): from 15 s to 26 s (both of those: 3 steps) on 16 vCPUs (Intel Xeon), summing to 2.5 min.", "r²SCAN+rVV10 single point with band energies, 3 runs (14 atoms, 30 k-points, bands at 35 k-points): 6 to 10 s each on 16 vCPUs (Intel Xeon), summing to 25 s.", "Together these used 46 vCPU-minutes."]}}